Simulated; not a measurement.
{"formula": "Ca6Si2O", "space_group": "Fm-3m", "property": "Seebeck coefficient against doping and temperature", "of": {"carriers": "electrons"}, "method": {"name": "Boltzmann equation at a constant relaxation time, on r²SCAN's bands with spin–orbit coupling", "program": "The DFT code and BoltzTraP2 26.3.1", "known_error": "In our tests on 18 doped crystals with gaps under 1 eV in r²SCAN, it missed 76 measured coefficients by 24 μV/K in the median, and nine in ten by under 100."}, "notes": ["BoltzTraP2 interpolated the bands from 117 k-points that symmetry leaves distinct, and misses further points near the edges by about 2 meV.", "The undoped values hang on the gap, and the coefficient above all on the assumption that electrons and holes have the same relaxation time. At 300 K they hold only for a perfect crystal, since a real one's defects can outnumber so few carriers. At 300 K the coefficient can be tens of μV/K off, since the sums count no state over 18 kT from the Fermi level.", "Each mass is that of one parabolic band with as many electrons and the same conductivity or Seebeck coefficient. Those are of the electrons alone, and count the undoped crystal's own among them.", "While one sign of carrier conducts, the coefficient depends on how the relaxation time changes with energy, and not on its length. The second set of values has scattering in proportion to the density of states, which in doped crystals missed measurements by more, nearly always falling short, and sometimes had the wrong sign.", "Doping only moves the Fermi level in the static crystal's bands, which is crude at 10²¹ per cm³. Phonon drag and polarons are left out, and whether the crystal can be so doped or so heated isn't calculated."], "caution": "Some of these results are doubtful; see the notes after them.", "structure": {"cell": {"a": 9.538}, "sites": [["Ca", "24e", 0.2462, 0, 0], ["Si", "8c", 0.25, 0.25, 0.25], ["O", "4a", 0, 0, 0]], "relaxed_in": "r²SCAN", "starting_structure": "a calculated one from the Alexandria database"}, "values": {"net_doping_per_cm3": [1e+18, 1e+19, 1e+20, 1e+21], "seebeck_coefficient_microvolt_per_K": {"300 K": [-363, -178, -55, -23], "600 K": [-328, -262, -109, -54], "900 K": [-224, -230, -158, -86]}, "seebeck_coefficient_with_scattering_by_density_of_states_microvolt_per_K": {"300 K": [-304, -125, -14, 25], "600 K": [-314, -200, -44, 30], "900 K": [-213, -192, -78, 26]}, "conductivity_over_relaxation_time_1e18_per_ohm_m_s": {"300 K": [0.16, 1.5, 11, 43], "600 K": [0.34, 1.3, 9.7, 43], "900 K": [1.8, 2.2, 8.4, 41]}, "undoped_seebeck_coefficient_microvolt_per_K": {"300 K": -624, "600 K": -316, "900 K": -223}, "undoped_seebeck_coefficient_with_scattering_by_density_of_states_microvolt_per_K": {"300 K": -716, "600 K": -334, "900 K": -215}, "undoped_conductivity_over_relaxation_time_1e18_per_ohm_m_s": {"300 K": 0.0014, "600 K": 0.28, "900 K": 1.7}, "undoped_carriers_of_each_sign_per_cm3": {"300 K": 7900000000000000.0, "600 K": 2e+18, "900 K": 1.6e+19}, "fermi_level_above_the_conduction_band_bottom_eV": {"300 K": [-0.04, 0.03, 0.17, 0.49], "600 K": [-0.1, -0.03, 0.15, 0.47], "900 K": [-0.07, -0.04, 0.11, 0.44]}, "conductivity_mass_in_electron_masses": {"300 K": [0.17, 0.19, 0.26, 0.65], "600 K": [0.22, 0.23, 0.29, 0.66], "900 K": [0.29, 0.29, 0.34, 0.68]}, "seebeck_mass_in_electron_masses": {"300 K": [0.36, 0.37, 0.4, 0.77], "600 K": [0.39, 0.39, 0.43, 0.92], "900 K": [0.44, 0.44, 0.48, 1.0]}, "highest_power_factor_over_relaxation_time_1e10_W_per_m_K2_s": {"300 K": 5.0, "600 K": 13, "900 K": 31}, "doping_at_that_power_factor_per_cm3": {"300 K": 2e+19, "600 K": 1e+21, "900 K": 1e+21}, "seebeck_coefficient_at_that_power_factor_microvolt_per_K": {"300 K": -141, "600 K": -54, "900 K": -86}, "with_a_coefficient_of_at_least_100_microvolt_per_K": {"highest_power_factor_over_relaxation_time_1e10_W_per_m_K2_s": {"600 K": 12, "900 K": 22}, "doping_at_that_power_factor_per_cm3": {"600 K": 5e+19, "900 K": 4e+20}, "seebeck_coefficient_at_that_power_factor_microvolt_per_K": {"600 K": -149, "900 K": -101}}, "gap_of_these_bands_eV": 0.46}, "ground_state": {"method": "r²SCAN", "program": "dft", "energy_above_hull_meV_per_atom": 89, "magnetic_order": "none"}, "notes_on_the_results": {"notes": ["The undoped crystal's own electrons and holes change the coefficient by 10 μV/K or more up to 10¹⁸ per cm³ at 600 K and up to 10¹⁹ at 900 K, and the second set's often at heavier doping and lower temperature too. Those values hang on the gap, and on giving electrons and holes the same relaxation time. r²SCAN usually makes a gap too narrow. HSE06 gives these bands a gap of 0.73 eV.", "The bands have a gap of 0.46 eV, against a gap of 0.46 eV without spin–orbit coupling.", "Within 0.3 eV of their bottom, the conduction bands have minima at Γ (one valley, shared by 2 bands).", "The highest power factor is sought among the dopings of 10¹⁷ to 10²¹ per cm³ that give the coefficient the carriers' own sign, and leave the Fermi level within 0.5 eV of the gap. At 600 and 900 K it is still rising at one of those limits. At 600 and 900 K its coefficient is under 100 μV/K in size, so the carriers' own conduction of heat would leave a poor thermoelectric.", "The remaining notes are on the crystal's structure and ground state.", "Another structure of this formula, one from Alexandria in space group P2_1/c, lies 22 meV per atom below the crystal.", "In r²SCAN, a gap as narrow as this crystal's is often half the real one, or less."]}, "run_times": {"this_property": ["r²SCAN+SOC single point with band energies, 4 runs (9 atoms, 5×5×5 k-mesh): from 6 s (bands at 16 k-points) to 16 s (bands at 69 k-points) on 16 vCPUs (AMD EPYC), summing to 43 s.", "BoltzTraP2, band interpolation and Boltzmann transport (9 atoms, 12 bands, 117 irreducible k-points): 8 s on 4 vCPUs (AMD EPYC).", "BoltzTraP2, band interpolation and search for valleys (9 atoms, 12 bands, 117 irreducible k-points): 7 s on 4 vCPUs (AMD EPYC).", "Together these used 12 vCPU-minutes."]}}